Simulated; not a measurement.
{"formula": "Sc4Rh2ZnGa", "space_group": "R-3m", "property": "orbital make-up of the electronic states", "method": {"name": "r²SCAN, with Löwdin's projections of the states", "program": "our DFT code", "known_error": "In our tests on 61 crystals, our DFT code and VASP agreed within 0.05 eV on a centre and 1 point on a share nine times in ten, but another choice of orbitals often changes a share by 10 to 60% of itself, and typically moves a centre by 0.1 eV, or by 0.3 for an early metal's d and 0.7 for a metal's p."}, "notes": ["Our DFT code projects the states on free atoms' orbitals, made orthogonal by Löwdin's method, and our own script averages over energy, so counts and shares are approximate.", "A shell's centre is the mean energy of the middle 80% of its filled states, over all its element's atoms, and its marks are the means around their 10% and 90% points. Its count includes its share of the bonds, so a formally empty shell has one too.", "In our tests against measurement (in arXiv:1505.05245 and arXiv:2007.11150), r²SCAN put the d states of Zn and Cd 1.6 to 3.2 eV too high.", "Energies are from the Fermi level, and states are counted down to −12 eV, or −17 for Sc 3d, Zn 3d, Ga 4s and Ga 4p. A shell may have gaps between its marks, so its centre is a mean and needn't be a level. Weight in a distant band can pull a mark far out, and the centre too.", "Densities of states are of both spins, and are converged to about 5%, except beside narrow peaks and in dips. Those at the Fermi level are averaged over about 0.1 eV, so beside a steep edge they take in its tail.", "The rest of the states lies in shells that aren't named, such as most elements' outer s, or in no orbital, as between the atoms. Most metals' empty p shells aren't projected on, so their neighbours' counts and shares take in part of that weight.", "The d shell of Sc is wide enough to take in part of the neighbours' states, so its weight in the filled states and at the Fermi level can be too high."], "values": {"filled_shells": {"Sc 3d": {"electrons_per_atom": 1.9, "centre_eV": -2.11, "lower_mark_eV": -4.6, "upper_mark_eV": -0.4}, "Rh 4d": {"electrons_per_atom": 8.4, "centre_eV": -2.71, "lower_mark_eV": -3.5, "upper_mark_eV": -1.7}, "Zn 3d": {"electrons_per_atom": 9.9, "centre_eV": -7.49, "lower_mark_eV": -7.5, "upper_mark_eV": -7.4}, "Ga 4s": {"electrons_per_atom": 1.3, "centre_eV": -6.72, "lower_mark_eV": -7.8, "upper_mark_eV": -2.3}, "Ga 4p": {"electrons_per_atom": 2.7, "centre_eV": -2.46, "lower_mark_eV": -4.2, "upper_mark_eV": -0.5}}, "states_at_the_fermi_level_per_eV_per_atom": 0.46, "mean_states_per_eV_per_atom_in_ranges_from_the_fermi_level": {"−1.5 to 0 eV": 0.56, "−0.3 to 0 eV": 0.51, "0 to 0.3 eV": 0.51, "0 to 1.5 eV": 0.96}, "shares_at_the_fermi_level_percent": {"Sc 3d": 53, "Rh 4d": 19, "Ga 4p": 8, "Ga 4s": 1, "the rest": 19}, "states_at_the_fermi_level_per_eV_per_atom_of_its_element": {"Sc 3d": 0.49, "Rh 4d": 0.35, "Zn 3d": 0.011, "Ga 4s": 0.038, "Ga 4p": 0.28}}, "structure": {"cell": {"a": 4.629, "c": 22.7}, "sites": [["Sc", "6c", 0, 0, 0.1241], ["Sc", "6c", 0, 0, 0.3742], ["Rh", "6c", 0, 0, 0.2496], ["Zn", "3a", 0, 0, 0], ["Ga", "3b", 0, 0, 0.5]], "relaxed_in": "r²SCAN", "starting_structure": "a calculated one from the Alexandria database"}, "ground_state": {"method": "r²SCAN", "program": "our DFT code", "energy_above_hull_meV_per_atom": 53, "magnetic_order": "none"}, "notes_on_the_results": {"notes": ["Within 1.5 eV of the Fermi level the density of states, per eV and atom and averaged over about 0.1 eV, is highest (1.72) at +1.40 eV. Within 1.5 eV of the Fermi level it is lowest (0.36) at the lower end of that range."]}, "run_times": {"this_property": ["Our DFT code, r²SCAN single point with density of states (8 atoms, 9×9×9 k-mesh, 17×17×17 k-mesh for the density of states): 30 s on 16 vCPUs (AMD EPYC)."]}}